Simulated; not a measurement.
{"formula": "Sr2Bi2O5", "space_group": "Pnma", "property": "relaxed structure and ground state", "method": {"name": "vdW-DF2", "program": "VASP 6.6.1", "in_general": "The crystal is relaxed with density functional theory in VASP, a plane-wave PAW code, using vdW-DF2, a nonlocal van der Waals functional, with spin. DFT starts from a learned potential's guess (PET-MAD or PET-OMat) where that lies near the starting structure, and from the starting structure too where the guess goes far. A few collinear magnetic orders are tried wherever a moment survives, and the relaxation keeps the starting symmetry unless such an order lowers it. All this is at 0 K, for perfectly ordered crystals, without zero-point energy, spin–orbit coupling or a Hubbard U. VASP gives the energies, forces and stresses, and our own optimiser moves the atoms and the cell, with the stress corrected for the finite cutoff.", "caveats": ["Spin–orbit coupling, which is left out, may narrow this gap. In our tests on 266 insulators with bismuth, pooled over methods from PBE and r²SCAN to hybrids and G₀W₀, it took 0.45 eV off the gap in the median, and up to 1.7.", "It has also been described in Cmcm. This is the ordered structure in its subgroup Pnma."]}, "values": {"volume_Å3_per_atom": 20.57, "density_g_per_cm3": 6.04, "formation_energy_eV_per_atom": -2.241, "band_gap_eV": 2.23, "least_direct_gap_eV": 2.23, "magnetic_order": "none"}, "structure": {"cell": {"a": 14.914, "b": 6.34, "c": 7.831}, "sites": [["Sr", "4c", 0.0513, 0.25, 0.1231], ["Sr", "4c", 0.0668, 0.25, 0.6267], ["Bi", "4c", 0.3105, 0.25, 0.3692], ["Bi", "4c", 0.3187, 0.25, 0.8825], ["O", "4c", 0.2551, 0.25, 0.628], ["O", "8d", 0.0849, 0.5081, 0.3667], ["O", "8d", 0.0922, 0.5091, 0.8827]], "relaxed_in": "vdW-DF2", "starting_structure": "a calculated one from the Materials Project", "before_relaxation": {"space_group": "Pnma", "cell": {"a": 14.326, "b": 6.208, "c": 7.675}, "sites": [["Sr", "4c", 0.0527, 0.25, 0.123], ["Sr", "4c", 0.0654, 0.25, 0.6266], ["Bi", "4c", 0.3068, 0.25, 0.3675], ["Bi", "4c", 0.314, 0.25, 0.884], ["O", "4c", 0.2551, 0.25, 0.6278], ["O", "8d", 0.0874, 0.5091, 0.3671], ["O", "8d", 0.0938, 0.5101, 0.882]]}}, "notes_on_the_results": {"notes": ["Relaxed Sr₂Bi₂O₅: space group Pnma, 36 atoms in the primitive cell, 20.57 Å³ per atom, 6.04 g/cm³", "Neighbours: Sr1 has 6 O (2 at 2.56, 2 at 2.57 and 2 at 2.63 Å) [distorted SrO₆ trigonal prism]. Sr2 has 7 O at 2.62 to 2.81 Å. Bi1 and Bi2 have 3 O at 2.11 to 2.21 Å [BiO₃ trigonal pyramid]. O1 has 2 Bi at 2.19 and 2.21 Å (132° apart) and 1 Sr at 2.81 Å. O2 and O3 have 1 Bi at 2.11 Å and 3 Sr at 2.56 to 2.73 Å. The shortest Sr–Bi distance is 3.59 Å, Bi–Bi 3.71 Å and Sr–Sr 3.89 Å.", "Formation energy: −2.241 eV per atom, from fcc Sr (space group Fm-3m), rhombohedral Bi (space group R-3m) and O₂ molecules.", "Magnetism: no moments survive from a start with parallel spins.", "Band gap (vdW-DF2): 2.23 eV, direct, at Γ. The conduction bands are as low at a point near k = (0, 0.2, 0), to within 0.01 eV. Spin–orbit coupling, which is left out, may narrow this gap. In our tests on 266 insulators with bismuth, pooled over methods from PBE and r²SCAN to hybrids and G₀W₀, it took 0.45 eV off the gap in the median, and up to 1.7. Here k is in the reciprocal axes of the conventional cell."]}, "run_times": {"this_calculation": ["The learned potential PET-MAD, first guess at the structure, which DFT may not use (36 atoms): 17 s on 4 vCPUs (Intel Xeon).", "VASP, vdW-DF2 single point, 2 runs (36 atoms): 9.8 min (8 k-points, spin-polarised, light settings) and 11 min (24 k-points) on 32 vCPUs (AMD EPYC).", "The learned potential PET-OMat, finite-difference Hessian to precondition DFT's relaxation (36 atoms): 11 s on 4 vCPUs (Intel Xeon).", "VASP, vdW-DF2 relaxation (36 atoms, 8 k-points, 5 steps): 17 min on 32 vCPUs (AMD EPYC).", "VASP, vdW-DF2 single point with band energies (36 atoms, 18 k-points, bands at 47 k-points): 18 min on 32 vCPUs (AMD EPYC).", "Together these used 30 vCPU-hours."]}}